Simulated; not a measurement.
{"formula": "SrBi2Ta2O9", "space_group": "Cmc2_1", "property": "a dopant's or impurity's charge states, levels and formation energy", "of": {"defect": "Ca on Bi's site"}, "series": ["Guests on Bi's site in SrBi2Ta2O9 (Cmc2_1)", "Ca on Bi's site in different crystals"], "results": {"r²SCAN": {"method": {"name": "r²SCAN supercell at one k-point, searched from several starting structures in PBEsol, corrected for its size, and set against HSE06's band edges, with the energies of the states that are stable or nearly so from a larger supercell of 252 atoms", "program": "VASP 6.6.1 for the supercells and the alignment of the band edges, and our DFT code for the host's permittivities, gap in HSE06 and competing phases, with our own scripts for the search, the relaxations and the size correction", "known_error": "As it's run here, 23 levels of single acceptors were 0.20 eV from measured ones on average, or 48% of their mean depth, and mostly too deep. It gave no value for 1 more, which may be the harder ones. The tests of the method as it's run here weren't blind: the calculation, and our rules for which values count, were refined after results on those cases had been seen, though nothing was fitted to them. With earlier builds and no larger supercell, a blind test missed our pass mark on 15 acceptors, whose depths were 0.20 eV from measured ones on average (75% of the mean depth), and mostly too large. Formation energies were checked only for 8 interstitial 3d metals in Si, and were 0.43 eV (16%) from measured ones on average, and mostly too low.", "formation_energies": "They are VASP's, all lowered by 0.09 eV, which is our DFT code's difference from it on single points at a charge of −1, each with its own elements. That is because VASP's PAW files here are lighter."}, "values": {"host_band_gap_in_HSE06_eV": 3.77, "stable_charges": [1, -1], "transition_levels": [{"charges": "+1/-1", "above_valence_band_eV": 0.87, "below_conduction_band_eV": 2.9}], "formation_energy_with_fermi_level_at_valence_band_top_eV": {"+1": 0.69, "-1": 2.42}, "formation_energy_with_fermi_level_in_mid_gap_eV": 0.54, "growth_for_these_energies": {"favours_the_defect": "most", "chemical_potentials_from_elements_at_0_K_eV": {"Ca": -5.63, "Bi": -1.58}, "in_equilibrium_with": ["O₂ gas at 1000 K and 1 bar", "solid CaBi₂Ta₂O₉ from the Materials Project", "solid Sr₂Ta₂O₇ from the Materials Project", "solid Sr₃CaTa₂O₉ (structure by analogy)"]}, "further_charges_may_be_stable": true}, "bader_charges": {"method": "Bader's partition of r²SCAN's density in our DFT code, on VASP's structures and spins, in units of e. They are usually much smaller than formal charges.", "by_the_cell's_charge": {"+1": {"guest": 1.66, "atom_that_it_replaces": 1.98, "nearest_neighbours": [{"element": "O", "count": 6, "mean_charge": -1.06, "in_the_perfect_crystal": -1.23}]}, "−1": {"guest": 1.64, "atom_that_it_replaces": 1.98, "nearest_neighbours": [{"element": "O", "count": 6, "mean_charge": -1.26, "in_the_perfect_crystal": -1.23}]}}}, "second_code": {"method": "Our DFT code repeated the stable states in r²SCAN as single points on VASP's structures and spins, with its own PAW files and its own energies of the elements. It then searched each for a lower electronic state, with the spin free and the atoms held. The structures, the band edges, any change in a larger supercell and any hydrogen-like estimate are taken from the first calculation, so those aren't checked.", "levels_above_valence_band": {"(+1/−1)": {"VASP_eV": 0.87, "dft_eV": 0.89, "difference_as_percent_of_the_gap": 0.5}}, "formation_energy_from_the_elements_in_mid_gap": {"VASP_eV": -3.42, "dft_eV": -3.51, "difference_as_percent": -2.5}, "search_by_charge": {"+1": "It found no state more than 0.05 eV lower.", "−1": "It found no state more than 0.05 eV lower."}}}, "HSE06": {"method": {"name": "HSE06 supercell at one k-point, with the atoms relaxed from where r²SCAN left them after a search in PBEsol, and corrected for its size, with r²SCAN's changes of energy in a larger supercell of 252 atoms", "program": "Our DFT code, after the semilocal runs in VASP 6.6.1, with our own scripts for the search, the relaxations and the size correction", "known_error": "As it's run here, 22 levels of single acceptors were 0.12 eV from measured ones on average, or 29% of their mean depth. It gave no value for 2 more, which may be the harder ones. The tests of the method as it's run here weren't blind: the calculation, and our rules for which values count, were refined after results on those cases had been seen, though nothing was fitted to them."}, "values": {"host_band_gap_eV": 3.76, "stable_charges": [1, -1], "transition_levels": [{"charges": "+1/-1", "rests_on": "a bond between the host's own O atoms, which the guest hardly binds or doesn't bind, in the structure that was found", "above_valence_band_eV": 0.96, "below_conduction_band_eV": 2.8}], "further_charges_may_be_stable": true}}, "DD-RSH-CAM": {"method": {"name": "DD-RSH-CAM supercell at one k-point, with the atoms relaxed from where r²SCAN left them after a search in PBEsol, and corrected for its size, with r²SCAN's changes of energy in a larger supercell of 252 atoms", "program": "Our DFT code, after the semilocal runs in VASP 6.6.1, with our own scripts for the search, the relaxations and the size correction", "known_error": "As it's run here, 20 levels of single acceptors were 0.53 eV from measured ones on average, or 122% of their mean depth, and mostly too deep. We count that as a miss. It gave no value for 4 more, which may be the harder ones. The tests of the method as it's run here weren't blind: the calculation, and our rules for which values count, were refined after results on those cases had been seen, though nothing was fitted to them."}, "values": {"host_band_gap_eV": 4.43, "stable_charges": [1, -1], "transition_levels": [{"charges": "+1/-1", "rests_on": "a bond between the host's own O atoms, which the guest hardly binds or doesn't bind, in the structure that was found", "above_valence_band_eV": 1.43, "below_conduction_band_eV": 3.0}], "further_charges_may_be_stable": true}}}, "formation_energy_from_the_elements_in_mid_gap": {"about": "The guest comes from its element at 0 K, and any atom that it replaces returns to its own, so no compound limits their chemical potentials. The Fermi level is in the middle of HSE06's gap, and each method has its own lowest charge there. The elements have r²SCAN's structures and magnetic orders in each method, but for weak moments and moves worth under 0.05 eV, and any change that r²SCAN found in a larger supercell is added in each. Unless it's noted otherwise, the r²SCAN and rev-vdW-DF2 values are VASP's, shifted by our DFT code's difference from it on single points in r²SCAN. The HSE06 value comes from the same code and supercells as its levels, with no dispersion forces. The rev-vdW-DF2 value comes from single points in VASP on r²SCAN's structures and spins, at each charge within 0.5 eV of the lowest in r²SCAN. HSE06's and rev-vdW-DF2's formation energies haven't been checked against measurements.", "r²SCAN": {"program": "VASP, shifted towards our DFT code", "charge": -1, "energy_eV": -3.51}, "HSE06": {"program": "our DFT code", "charge": -1, "energy_eV": -3.53, "by_charge_with_fermi_level_at_valence_band_top_eV": {"+1": -3.56, "−1": -1.65}}, "rev-vdW-DF2": {"program": "VASP, shifted towards our DFT code", "charge": -1, "energy_eV": -3.31}, "agreement": {"on_the_sign": "they agree", "spread_eV": 0.22, "spread_as_percent_of_the_mean_size": 6}}, "explaining_quantities": {"about": "These are for the first supercell, and the charges that came out stable, except those whose energy is only an estimate. Each functional relaxes from the last one's structure, and stops once it's predicted to gain under 8 meV more (16 in r²SCAN, after its first step), so distances may be a few hundredths of an Å off its own minimum, or still the last one's. One k-point can split bonds that should be equal, by as much as 6% for a soft centre in a narrow gap, and so a splitting of that size doesn't show a real distortion. A guest's move off its site may be false too. Orbitals are Kohn–Sham ones at the supercell's one k-point, which misses the band edges, and count from that functional's own valence-band top with no correction for the cell's charge, so they aren't transition levels. The nearest atoms needn't all be bonded.", "host_band_edges_on_r²SCAN's_structure_with_the_mean_potentials_aligned": {"r²SCAN": {"valence_band_top_eV": 0.0, "conduction_band_bottom_eV": 2.92}, "HSE06": {"valence_band_top_eV": -0.57, "conduction_band_bottom_eV": 3.2}}, "host_static_permittivity_in_r²SCAN_principal_values": [65.8, 75.7, 85.4], "r²SCAN": {"moments_and_shares": "within VASP's atomic spheres", "nearest_atoms_of_the_replaced_atom_Å": {"O": [2.18, 2.27, 2.32, 2.46, 2.53, 2.61]}, "by_charge": {"+1": {"nearest_atoms_Å": {"O": [2.27, 2.36, 2.43, 2.54, 2.6, 2.67, 2.82]}, "guest_off_its_site_Å": 0.48, "largest_move_of_a_host_atom_Å": 1.25, "the_cell's_moment_μB": 0, "highest_filled_orbital": {"eV": 0.24, "percent_on_the_guest": 1}, "lowest_empty_orbital": {"eV": 3.28, "percent_on_the_guest": 0}}, "-1": {"nearest_atoms_Å": {"O": [2.32, 2.34, 2.38, 2.46, 2.48, 2.56]}, "guest_off_its_site_Å": 0.01, "largest_move_of_a_host_atom_Å": 0.14, "the_cell's_moment_μB": 0, "highest_filled_orbital": {"eV": 0.01, "percent_on_the_guest": 0}, "lowest_empty_orbital": {"eV": 3.23, "percent_on_the_guest": 0}}}}, "HSE06": {"moments_and_shares": "Hirshfeld's and Voronoi's, in our DFT code", "nearest_atoms_of_the_replaced_atom_Å": {"O": [2.13, 2.23, 2.31, 2.39, 2.55]}, "by_charge": {"+1": {"nearest_atoms_Å": {"O": [2.34, 2.39, 2.52, 2.57, 2.73]}, "guest_off_its_site_Å": 0.49, "largest_move_of_a_host_atom_Å": 1.26, "the_cell's_moment_μB": 0, "highest_filled_orbital": {"eV": 0.2, "percent_on_the_guest": 1}, "lowest_empty_orbital": {"eV": 4.16, "percent_on_the_guest": 0}}, "-1": {"nearest_atoms_Å": {"O": [2.31, 2.32, 2.34, 2.4, 2.49, 2.62]}, "guest_off_its_site_Å": 0.02, "largest_move_of_a_host_atom_Å": 0.18, "the_cell's_moment_μB": 0, "highest_filled_orbital": {"eV": 0.03, "percent_on_the_guest": 0}, "lowest_empty_orbital": {"eV": 4.1, "percent_on_the_guest": 0}}}}, "DD-RSH-CAM": {"moments_and_shares": "Hirshfeld's and Voronoi's, in our DFT code", "nearest_atoms_of_the_replaced_atom_Å": {"O": [2.11, 2.2, 2.31, 2.34, 2.57]}, "by_charge": {"+1": {"nearest_atoms_Å": {"O": [2.25, 2.31, 2.36, 2.47, 2.59, 2.8]}, "guest_off_its_site_Å": 0.47, "largest_move_of_a_host_atom_Å": 1.27, "the_cell's_moment_μB": 0, "highest_filled_orbital": {"eV": 0.14, "percent_on_the_guest": 1}, "lowest_empty_orbital": {"eV": 4.84, "percent_on_the_guest": 0}}, "-1": {"nearest_atoms_Å": {"O": [2.3, 2.31, 2.31, 2.37, 2.51, 2.67]}, "guest_off_its_site_Å": 0.05, "largest_move_of_a_host_atom_Å": 0.21, "the_cell's_moment_μB": 0, "highest_filled_orbital": {"eV": 0.03, "percent_on_the_guest": 0}, "lowest_empty_orbital": {"eV": 4.79, "percent_on_the_guest": 0}}}}}, "structure": {"host": {"relaxed_in": "r²SCAN", "relaxed_by": "our DFT code", "cell": {"a": 25.143, "b": 5.553, "c": 5.558}, "sites": [["Sr", "4a", 0, 0.2478, 0], ["Bi", "8b", 0.1999, 0.2819, 0.0875], ["Ta", "8b", 0.0833, 0.2521, 0.4973], ["O", "4a", 0, 0.2068, 0.4833], ["O", "8b", 0.0675, 0.4914, 0.7453], ["O", "8b", 0.0836, 0.0127, 0.2263], ["O", "8b", 0.1567, 0.317, 0.4776], ["O", "8b", 0.2503, 0.0204, 0.2961]], "starting_structure": "a measured one from the Crystallography Open Database"}, "defect_in_r²SCAN": {"supercell_vectors_Å": [[0.0, 0.0, -11.117], [0.0, 11.105, -5.558], [12.571, -2.776, 0.0]], "the_16_nearest_atoms_from_the_guest_by_charge_Å": {"+1": [["O", 1.63, 1.59, 0.02], ["O", 1.5, -1.22, 1.35], ["O", -0.74, 0.6, 2.24], ["O", 1.53, -1.36, -1.51], ["O", 1.61, 1.43, -1.46], ["O", -0.83, 2.46, -0.64], ["O", -2.47, -1.09, 0.79], ["O", -0.73, -2.93, -0.51], ["O", -0.75, 0.54, -3.23], ["O", -2.59, -1.32, -1.94], ["Ta", -2.57, 0.19, 2.37], ["O", -3.02, 1.61, 0.98], ["Bi", 2.77, -2.43, 0.1], ["Ta", -2.6, -2.63, -0.41], ["Bi", 0.28, 2.79, -2.64], ["O", -3.07, 1.47, -1.81]], "-1": [["O", 1.37, 1.34, 1.3], ["O", 1.21, -1.54, 1.27], ["O", 1.31, 1.18, -1.59], ["O", -1.08, 0.22, 2.2], ["O", -1.1, 2.15, -0.59], ["O", 1.2, -1.63, -1.56], ["O", -2.88, -1.48, 0.77], ["O", -1.08, 0.21, -3.31], ["O", -1.08, -3.35, -0.57], ["Bi", 0.04, 2.41, 2.73], ["Bi", 0.0, 2.42, -2.75], ["O", 3.58, -0.55, -0.54], ["Bi", 2.45, -0.33, 2.73], ["O", -3.35, 1.26, 0.92], ["Bi", 2.49, 2.74, 0.02], ["Ta", -2.9, -0.16, 2.3]]}}}, "notes": {"on all the methods": ["Charges from +1 to −1 were calculated, in a supercell of 112 atoms whose images lie 11.1 Å apart. There, at one mean-value k-point, away from Γ, VASP relaxed 49 defect structures with PBEsol, and then, with r²SCAN, the best at each charge that the defect held. A relaxation stops, often at its first step in the second functional, once it is predicted to gain under 4 meV more in the first or 8 meV in the second (16 after its first step), and that gain is counted. One that runs out of steps may have up to 50 meV left. The size correction (after Kumagai and Oba) uses a static permittivity of 66 to 85 by axis. Of the structures in PBEsol, 16 began from random distortions, at charges of +1 and −1. Where PBEsol left other forms near the best there, the lowest few were relaxed in r²SCAN too. Last, at +1, 16 in PBEsol began with two of the host's O atoms joined. That stage found no clearly lower state that is counted. Since the first supercell's size can decide between close structures, two more of them, at a charge of +1, were relaxed in r²SCAN in a larger one too. For the charge +1 such a structure lies 0.10 eV (3% of HSE06's gap) below the earlier choice there, and 0.04 eV below it in the first supercell. It takes that one's place in both cells. A structure that was replaced didn't go on to the hybrids, in which it could be the lower.", "The search didn't go past a charge of +1, at which two O are bonded to each other. Such a state can often take a further hole, so a higher charge may be stable.", "This Ca has no valence electron left to give once the defect's charge is −1, so at +1 the further holes are on the host's atoms.", "Only the nearest neighbours are listed, so longer bonds may be left out.", "Every value leaves out spin–orbit coupling, which in r²SCAN narrows the host's gap by 0.02 eV (1%).", "The host was relaxed with its symmetry kept. On a coarser k-mesh that both codes took, VASP's gap with the supercell's PAW files differs from our DFT code's in HSE06 by −0.061 eV (−1.6%), and in DD-RSH-CAM by −0.062 eV (−1.4%). The conduction-band bottom is set by our DFT code's gap, so depths below it from VASP's cells would change by as much against VASP's own.", "DD-RSH-CAM's share of exact exchange comes from the electronic permittivity in r²SCAN, and wasn't made self-consistent. Fitted to the screening in the random-phase approximation on r²SCAN's bands, its inverse range is 1.40 Å⁻¹.", "The search can still miss a lower structure. In 91 settled defects of a random sample, twelve further random starting structures at each charge that they held lowered the least energy at some Fermi level by over 0.1 eV in 11, in r²SCAN's first supercell. The median of those falls was 0.4 eV (17% of the gap), and the largest 1.9 eV. Counting unstable charges too, 27 of 424 states fell by over 0.1 eV. This record's values include no such further random structures.", "To scale any error here, 0.1 eV is 2.7% of this crystal's gap in HSE06. The tests and other runs of ours that the methods' notes cite mostly used earlier builds of the programs."], "on r²SCAN": ["Aligned by the mean electrostatic potential, HSE06's valence-band top lies 0.57 eV below r²SCAN's, and its conduction-band bottom 0.28 eV above r²SCAN's, whose gap is 2.92 eV with the supercell's settings. Unless it is said below, a deep level stays put while those edges move, so its depth changes by that edge's shift.", "With r²SCAN, VASP also relaxed the states that are stable or nearly so in a larger supercell, of 252 atoms whose images lie 15.1 Å apart, and corrected them likewise. That changed their energies by −0.02 eV at +1, +0.01 eV at 0, −0.01 eV at 0 with the hole trapped and −0.01 eV at −1. The results include those changes, while the structures and the relaxation that follows a capture are the first cell's. Any other charge takes the change of the nearest one that was repeated without a trapped carrier, or of that one's earlier structure where the larger cell chose another. Counting from the valence-band top, and with the structures that the larger cell chose, the first cell alone gave (+1/−1) at 0.86 eV.", "The level (+1/−1) takes more than one electron at once (negative U), and there the charge 0 lies 0.20 eV higher with its hole self-trapped (and its self-interaction taken out).", "At a charge of −1, it has 6 O at 2.32 to 2.56 Å, where Bi had 6 O at 2.16 to 2.65 Å. At a charge of +1, it has 6 O at 2.27 to 2.67 Å, where Bi had 6 O at 2.16 to 2.65 Å, and lies 0.5 Å off the site, and one O atom has moved 1.3 Å off its site, and two O have formed a bond of 1.49 Å.", "The following capture's numbers are only for information, and aren't settled, since one of its two states is never stable. At a charge of 0 the defect can capture an electron from the conduction-band bottom, which frees 3.10 eV. The atoms then move, by 3.7 amu^½ Å in mass-weighted distance, and give 0.83 eV to phonons, so the emission peaks at 2.27 eV. Of that relaxation, 0.29 eV is the correction for the cell's size, mostly for the ions' polarisation beyond it. The motion and its forces are only those within the cell. By the forces that set off that motion, the phonons' mean energy is 60 meV, and so the Huang–Rhys factor is 14. That makes the band 0.53 eV wide at half its height in the cold, and 0.58 eV at 300 K. The two states' parabolas cross 1.6 eV up, which is the classical barrier to capture without light. Any error in HSE06's gap passes into these energies. This capture is at the level (0/−1), 0.66 eV above the valence-band top and 3.10 eV below the conduction-band bottom. That isn't among the levels above, since the state at a charge of 0 misses being stable by 0.20 eV where it comes nearest. In that state the hole traps itself. 25% of its orbital is on one Bi, with 56% in all on five O nearby. The Bi's 6 bonds to O, of 2.19 to 2.58 Å, change by between −0.22 and +0.01 Å.", "With the Fermi level at the valence-band top, the formation energy is 1.76 eV at a charge of 0. By these runs that charge is never stable.", "O₂ is taken as no richer than at 1000 K and 1 bar, and all else is at 0 K. With the Fermi level less than 1.34 eV below the conduction-band bottom its energy is below zero, so it would form until it had pushed the Fermi level back.", "In such a compound of Bi and Ta, HSE06's gap may be too wide as well as too narrow, and the levels' depths err with it. The edges' error also passes into the formation energies of charged states, and of those with a shallow or localised carrier.", "The chemical potentials rest on energies at 0 K in r²SCAN, by our DFT code, of the elements, the host and any competing phases, each relaxed within its symmetry and searched for lower magnetic states in small cells. Those phases were picked from lists of known and predicted crystals by earlier calculations and learned potentials' estimates, so one may have been missed. Unmeasured cells that seem to be only the host with a little of the guest weren't counted.", "The potentials depend on a compound of which our lists have no measured structure. If it isn't really so stable, the defect would usually cost less.", "Between the charges +1 and −1 this Ca's Bader charge changes by only 0.02 e, so the carriers that make that difference probably lie mostly on the host's atoms."], "on HSE06": ["Our DFT code then relaxed the perfect cell and four of the defect's structures in HSE06, on the same lattice. The perfect cell's atoms moved by up to 0.07 Å, which gained 0.29 eV, and the defect's structures were given the same moves beforehand. The valence-band top and the gap of 3.76 eV are HSE06's by our DFT code for the crystal's own cell, whose atoms were relaxed likewise, but on a k-mesh and with its symmetry kept. That narrowed the gap by 0.01 eV.", "At each structure's end our DFT code searched for a lower electronic state, with the net spin free. The atoms were held in that search, so it can miss a state that is lower only once they have moved. For the states that count it found none more than 0.03 eV lower.", "With r²SCAN, VASP also relaxed the states that are stable or nearly so in a larger supercell, of 252 atoms whose images lie 15.1 Å apart, and corrected them likewise. That changed their energies by −0.02 eV at +1, −0.01 eV at 0 and −0.01 eV at −1. HSE06 wasn't run in that cell, and its energies at those charges are given the same changes. Any other charge takes the change of the nearest one that was repeated without a trapped carrier, or of that one's earlier structure where the larger cell chose another. Where its own hole is spread and not trapped, that state takes the change of the one without it.", "As the Fermi level rises through the gap, the defect's charge goes from +1 to −1. (+1/−1) lies 0.96 eV above the valence-band top and 2.80 eV below the conduction-band bottom. It takes more than one electron at once (negative U), and there the charge 0 lies 0.37 eV higher.", "Counting from the valence-band top, the study from r²SCAN's energies, in HSE06's gap of 3.77 eV on r²SCAN's structure, has (+1/−1) at 0.87 eV.", "At a charge of −1, it has 6 O at 2.31 to 2.62 Å, where Bi had 6 O at 2.12 to 2.77 Å.", "The defect's own relaxation in HSE06 gained 0.14 eV at +1, 0.05 eV at 0 and 0.03 eV at −1.", "The following capture's numbers are only for information, and aren't settled, since one of its two states isn't counted as stable. At a charge of 0 the defect can capture an electron from the conduction-band bottom, which frees 3.17 eV. The atoms then move, by 4.4 amu^½ Å in mass-weighted distance, and give 0.99 eV to phonons, so the emission peaks at 2.17 eV. Of that relaxation, 0.27 eV is the correction for the cell's size, mostly for the ions' polarisation beyond it. The motion and its forces are only those within the cell. By the forces that set off that motion, the phonons' mean energy is 61 meV, and so the Huang–Rhys factor is 16. That makes the band 0.58 eV wide at half its height in the cold, and 0.64 eV at 300 K. The two states' parabolas cross 1.2 eV up, which is the classical barrier to capture without light. Any error in HSE06's gap passes into these energies. This capture is at the level (0/−1), 0.59 eV above the valence-band top and 3.17 eV below the conduction-band bottom. That isn't among the levels above, since the state at a charge of 0 misses being stable by 0.37 eV where it comes nearest. In that state, with one unpaired electron and 86% of the atoms' spin on four O and one Bi, it has 6 O at 2.34 to 2.61 Å, where Bi had 6 O at 2.12 to 2.77 Å.", "In such a compound of Bi and Ta, HSE06's gap may be too wide as well as too narrow, and the levels' depths err with it.", "At a charge of +1, some of the holes are in a bond between the host's own O atoms. In HSE06 the lowest such bond that we found in the perfect crystal, calculated likewise, has its own level (+2/0) 0.88 eV above the valence-band top. The defect's state in HSE06 lies only 0.15 eV lower than it would with such holes in such bonds far away, so the level (+1/−1) is nearly the host's own."], "on DD-RSH-CAM": ["Our DFT code then relaxed the perfect cell and four of the defect's structures in DD-RSH-CAM, on the same lattice. The perfect cell's atoms moved by up to 0.13 Å, which gained 1.06 eV, and the defect's structures were given the same moves beforehand. The valence-band top and the gap of 4.43 eV are DD-RSH-CAM's by our DFT code for the crystal's own cell, whose atoms were relaxed likewise, but on a k-mesh and with its symmetry kept. That narrowed the gap by 0.03 eV. DD-RSH-CAM's share of exact exchange falls from 100% at short range to 19% at long range, which is the inverse of the crystal's electronic permittivity, and is half way between at 0.3 Å. Where a band edge is made of d levels whose shell isn't full, DD-RSH-CAM's gap can be far too wide: by 1 to 3 eV in the monoxides from MnO to NiO (Liu et al., 2020, J. Phys.: Condens. Matter 32, 015502). In our tests it is 0.7 eV too wide in TiO₂, whose shell is empty, and in LiCoO₂, whose cobalt has no moment, it is 6.5 eV where HSE06 gives 4.2.", "At each structure's end our DFT code searched for a lower electronic state, with the net spin free. The atoms were held in that search, so it can miss a state that is lower only once they have moved. For the states that count it found none more than 0.03 eV lower.", "With r²SCAN, VASP also relaxed the states that are stable or nearly so in a larger supercell, of 252 atoms whose images lie 15.1 Å apart, and corrected them likewise. That changed their energies by −0.02 eV at +1, −0.01 eV at 0 and −0.01 eV at −1. DD-RSH-CAM wasn't run in that cell, and its energies at those charges are given the same changes. Any other charge takes the change of the nearest one that was repeated without a trapped carrier, or of that one's earlier structure where the larger cell chose another. Where its own hole is spread and not trapped, that state takes the change of the one without it.", "As the Fermi level rises through the gap, the defect's charge goes from +1 to −1. (+1/−1) lies 1.43 eV above the valence-band top and 3.00 eV below the conduction-band bottom. It takes more than one electron at once (negative U), and there the charge 0 lies 0.36 eV higher.", "Counting from the valence-band top, the study from r²SCAN's energies, in HSE06's gap of 3.8 eV, has (+1/−1) at 0.87 eV. That puts (+1/−1) 2.90 eV below HSE06's conduction-band bottom.", "At a charge of −1, it has 6 O at 2.30 to 2.67 Å, where Bi had 6 O at 2.09 to 2.86 Å. At a charge of +1, it has 5 O at 2.25 to 2.59 Å, where Bi had 4 O at 2.09 to 2.32 Å, and lies 0.5 Å off the site, and one O atom has moved 1.3 Å off its site, and two O have formed a bond of 1.42 Å.", "The defect's own relaxation in DD-RSH-CAM gained 0.36 eV at +1, 0.14 eV at 0 and 0.07 eV at −1.", "The following capture's numbers are only for information, and aren't settled, since one of its two states isn't counted as stable. At a charge of 0 the defect can capture an electron from the conduction-band bottom, which frees 3.37 eV. Of that relaxation, 0.28 eV is the correction for the cell's size, mostly for the ions' polarisation beyond it. The motion and its forces are only those within the cell. By the forces that set off that motion, the phonons' mean energy is 60 meV, and so the Huang–Rhys factor is 18. That makes the band 0.61 eV wide at half its height in the cold, and 0.67 eV at 300 K. The two states' parabolas cross 1.1 eV up, which is the classical barrier to capture without light. Any error in DD-RSH-CAM's gap passes into these energies. This capture is at the level (0/−1), 1.06 eV above the valence-band top and 3.37 eV below the conduction-band bottom. That isn't among the levels above, since the state at a charge of 0 misses being stable by 0.36 eV where it comes nearest. In that state, with one unpaired electron and 77% of the atoms' spin on two O and one Bi, it has 6 O at 2.32 to 2.68 Å, where Bi had 6 O at 2.09 to 2.86 Å.", "At a charge of +1, some of the holes are in a bond between the host's own O atoms. In DD-RSH-CAM the lowest such bond that we found in the perfect crystal, calculated likewise, has its own level (+2/0) 1.38 eV above the valence-band top. The defect's state in DD-RSH-CAM lies only 0.10 eV lower than it would with such holes in such bonds far away, so the level (+1/−1) is nearly the host's own."]}, "run_times": ["HSE06 single point, with a search for lower states, in our DFT code, 2 runs (112 atoms): 403 to 852 s each on 8 vCPUs (AMD EPYC).", "HSE06 relaxation, with a search for lower states, in our DFT code, 5 runs (112 atoms): 1,200 to 10,301 s each on 8 vCPUs (AMD EPYC, Intel Xeon).", "HSE06 band edges of the host in our DFT code (28 atoms): 61 s on 16 vCPUs (AMD EPYC).", "HSE06 relaxation of the host's own cell in our DFT code (28 atoms): 318 s on 8 vCPUs (AMD EPYC).", "HSE06 band edges of the host in our DFT code (28 atoms): 111 s on 8 vCPUs (AMD EPYC).", "DD-RSH-CAM single point, with a search for lower states, in our DFT code, 2 runs (112 atoms): 707 to 1,713 s each on 8 vCPUs (AMD EPYC).", "DD-RSH-CAM relaxation, with a search for lower states, in our DFT code, 5 runs (112 atoms): 2,359 to 15,507 s each on 8 vCPUs (AMD EPYC, Intel Xeon).", "DD-RSH-CAM band edges of the host in our DFT code (28 atoms): 129 s on 16 vCPUs (AMD EPYC).", "DD-RSH-CAM relaxation of the host's own cell in our DFT code (28 atoms): 524 s on 8 vCPUs (AMD EPYC).", "DD-RSH-CAM band edges of the host in our DFT code (28 atoms): 783 s on 8 vCPUs (Intel Xeon).", "HSE06 single point of a reference in our DFT code, 2 runs (1 to 2 atoms): 13 to 30 s each on 8 vCPUs (AMD EPYC).", "r²SCAN single point, with a search for lower states, in our DFT code, 3 runs (112 atoms): 117 to 419 s each on 8 vCPUs (AMD EPYC, Intel Xeon).", "r²SCAN single point of a reference in our DFT code, 2 runs (1 to 2 atoms): 3 to 5 s each on 8 vCPUs (AMD EPYC)."]}